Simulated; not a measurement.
{"formula": "ZnP4", "space_group": "P4_12_12", "property": "point defect", "of": {"defect": "Si on P's site", "site": ["P", "8b", 0.0748, 0.6813, 0.799]}, "method": {"name": "r²SCAN supercell at one k-point, searched from several starting structures in PBEsol, corrected for its size, and set against HSE06's band edges", "program": "VASP 6.6.1, with our DFT code for the band edges and the permittivity, and pydefect 0.10.1 for the correction", "known_error": "Twenty-four acceptors' levels were 0.26 eV from measured ones on average, and mostly too deep; formation energies were 0.5 eV off for Schottky and Frenkel pairs, nearly all in halides, and a like calculation of neutral oxygen vacancies was 0.8 eV off."}, "notes": ["Charges from +1 to −1 were calculated, in a supercell of 80 atoms whose images lie 10.0 Å apart. There, at one mean-value k-point, away from Γ, VASP relaxed nine defect structures with PBEsol, and then, with r²SCAN, the best at each charge that the defect held. A relaxation stops, often at its first step in the second functional, once it is predicted to gain under 4 meV more in the first or 8 meV in the second, and that gain is counted. One that runs out of steps may have up to 50 meV left. The size correction (after Kumagai and Oba) uses a static permittivity of 18 to 76 by axis. Of two sites it is on the one that is lowest at a charge of −1, by 0.58 eV in PBEsol. Its other charges were started only there, and on another site its levels may differ.", "Only the nearest neighbours are listed, so longer bonds may be left out.", "The remaining notes are on the crystal's structure and ground state.", "The gap in r²SCAN is typically 20 to 30% too narrow, by our tests."], "caution": "Some of these results are doubtful; see the notes after them.", "values": {"host_band_gap_eV": 1.55, "stable_charges": [0, -1], "transition_levels": [{"charges": "0/-1", "above_valence_band_eV": 0.01, "below_conduction_band_eV": 1.54, "kind": "shallow acceptor"}], "formation_energy_with_fermi_level_at_valence_band_top_eV": {"0": 1.56, "-1": 1.57}, "formation_energy_with_fermi_level_in_mid_gap_eV": 0.79, "growth_for_these_energies": {"favours_the_defect": "most", "chemical_potentials_from_elements_at_0_K_eV": {"Si": -0.62, "P": 0.0}, "in_equilibrium_with": ["the phases into which the crystal would decompose, in its place", "elemental P", "solid ZnP₂ from the Materials Project", "solid ZnSiP₂ from the Materials Project"]}}, "structure": {"cell": {"a": 5.021, "c": 14.531}, "sites": [["Zn", "4a", 0.1969, 0.1969, 0], ["P", "8b", 0.0122, 0.8988, 0.1251], ["P", "8b", 0.0748, 0.6813, 0.799]], "relaxed_in": "r²SCAN", "starting_structure": "a calculated one from the Materials Project"}, "ground_state": {"method": "r²SCAN", "program": "our DFT code", "energy_above_hull_meV_per_atom": 49, "magnetic_order": "none"}, "notes_on_the_results": {"notes": ["Aligned by the mean electrostatic potential, HSE06's valence-band top lies 0.26 eV below r²SCAN's, and its conduction-band bottom 0.14 eV above r²SCAN's, whose gap is 1.15 eV with the supercell's settings. Unless it is said below, a deep level stays put while those edges move, so its depth changes by that edge's shift.", "The level (0/−1) is shallow: no deeper state of its hole was found by a search that began in PBEsol, and a hydrogen-like model with a calculated band mass of 2 free-electron masses binds it by roughly 0.012 eV.", "At a charge of −1, it has 3 P at 2.23 to 2.28 Å and 1 Zn at 2.43 Å, where P had 3 P at 2.18 to 2.24 Å.", "These energies put the crystal 49 meV per atom above its competing phases of other formulas, so it is taken as level with them, which narrows the chemical potentials' range or fixes them."]}, "run_times": {"this_property": ["Our DFT code, r²SCAN single point (20 atoms, 32 k-points): 12 s on 4 vCPUs (AMD EPYC).", "Our DFT code, HSE06 single point with band energies (20 atoms, 50 k-points, bands at 4 k-points): 4.1 min on 16 vCPUs (AMD EPYC).", "Our DFT code, r²SCAN single point with band energies (20 atoms, 50 k-points, bands at 4 k-points): 13 s on 4 vCPUs (AMD EPYC).", "Our DFT code, r²SCAN DFPT Γ-point phonons, permittivity and Born charges with their ground state (20 atoms, 72 k-points, further k-points of its own for the field's response): 92 s on 16 vCPUs (AMD EPYC).", "Our DFT code, r²SCAN DFPT Γ-point phonons with their ground state (20 atoms, 256 k-points): 2.6 min on 16 vCPUs (AMD EPYC).", "pydefect, finite-size charge corrections, 8 runs: 2 to 4 s each on 4 vCPUs, summing to 25 s.", "Its runs, timed or not, include those on the perfect crystal, and any on an element, but not those behind its hull of competing phases."]}}